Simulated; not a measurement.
{"formula": "La2FeC4", "space_group": "Ibam", "property": "magnetocrystalline anisotropy and orbital moments", "method": {"name": "r²SCAN with spin–orbit coupling, in the projected form, by second variation, summed by tetrahedra", "program": "dft", "known_error": "On 20 ferromagnetic metals in our tests, given their measured structures and orders, it had the measured easy direction for 16 and the anisotropy constant within a factor of two for 10, but another order can reverse its sign. r²SCAN has no unique form for spins that can tilt. On 60 random magnets with small cells, in the DFT code but with smearing, older PAW data and coarser k-meshes, the spin–orbit part in its multicollinear form, which we trust less, differed from the projected form's by a median of 21%, and had the other sign for 6. In the projected form, second variation came within 10% of self-consistent runs for 56 of the 58 of those that had both."}, "notes": ["The anisotropy is for 0 K, and includes the dipolar energy. We haven't tested the orbital moments against measurements.", "The remaining notes are on the crystal's structure and ground state.", "r²SCAN puts the magnetic metals Cr, Fe and Co too low in energy beside many of their compounds, so one that has been made can seem unstable, most of all where that element is among its competing phases.", "r²SCAN can give a metal moments that are too large, or that the real one lacks, and can choose the wrong order."], "structure": {"cell": {"a": 7.622, "b": 10.551, "c": 5.314}, "sites": [["La", "8j", 0.1677, 0.3554, 0], ["Fe", "4a", 0, 0, 0.25], ["C", "8j", 0.1624, 0.0795, 0], ["C", "8j", 0.1683, 0.6176, 0]], "relaxed_in": "r²SCAN", "starting_structure": "a calculated one, made by putting other elements into a structure from the Materials Project or the Crystallography Open Database and relaxing it with the learned potential PET-OMat"}, "values": {"anisotropy_constant_MJ_per_m3": 0.67, "anisotropy_energy_meV_per_magnetic_atom": 0.45, "easy_axis": "b", "hard_axis": "a", "direction_is_clear_of_the_k_point_error": true, "orbital_moments_μB": {"spins along b": {"Fe": 0.059}, "spins along c": {"Fe": 0.047}}}, "ground_state": {"method": "r²SCAN", "program": "dft", "energy_above_hull_meV_per_atom": 60, "magnetic_order": "antiferromagnetic"}, "notes_on_the_results": {"notes": ["In the calculated order, spins are opposed in all of the Fe–Fe pairs at 2.66 Å. The real crystal's pattern can be another.", "Spin–orbit coupling is added to the collinear state by second variation. In r²SCAN the spin moments within atomic spheres are Fe ±2.01 μB.", "The easiest direction is b. Spins along c cost 0.45 meV per magnetic atom more, and along a, the hardest, 0.54. The barrier between the first two is K = 0.67 MJ/m³, to within about 0.04 from the k-points and how they are summed.", "In meV per magnetic atom, the energy along c less that along b is made of +0.381 from spin–orbit coupling in second variation with smearing, +0.036 from removing the smearing and +0.030 from the dipolar fields between the atoms (without a sample's shape). Half the change in each element's spin–orbit energy is La +0.159, Fe +0.212, C +0.005. That splits what two elements cause together equally between them, and would add up to the first part if second order were exact.", "Orbital moments are means over a site's atoms, projected on orthogonalised (Löwdin) atomic orbitals, in second variation, and positive where parallel to the atom's spin.", "The dipolar part is summed over the spin density of the run without spin–orbit coupling. It leaves out each atom's field on itself, taking an atom to be all the points that lie nearest to it.", "In its projected form, r²SCAN sees the spin density only along the direction that is being tested, so a tilt of the spins away from that direction has no exchange field.", "The finest k-mesh has 2,048 points. The directions' energies are summed on it by tetrahedra, which have no smearing but converge more slowly with the k-mesh. The density, the spin and orbital moments and the elements' shares have a Gaussian smearing of 0.1 eV. The PAW data and the cutoff, of 561 eV, are the defaults of the DFT code."]}, "run_times": {"this_property": ["r²SCAN single point (14 atoms, 256 k-points, spin-polarised): 4.3 min on 4 vCPUs (Intel Xeon).", "NumPy and SciPy, dipolar sum over the spin density: 16 s on 4 vCPUs (Intel Xeon).", "r²SCAN single point with force-theorem magnetic anisotropy, continued from the converged state (14 atoms, 256 k-points, 2,048-point k-mesh for the non-self-consistent bands, spin-polarised): 15 min on 4 vCPUs (Intel Xeon).", "Together these used 79 vCPU-minutes."]}}